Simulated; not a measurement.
{"formula": "Ba5SrAu5", "space_group": "C2/m", "property": "electric field gradients and quadrupole couplings", "method": {"name": "r²SCAN", "program": "dft", "known_error": "These runs use's own PAW data, which differ from the ground state's."}, "notes": ["The gradients are for atoms at rest. Vzz is the tensor's principal value of largest size. A coupling is the size of eQVzz/h, for the isotope's tabulated quadrupole moment Q (Stone, IAEA, INDC(NDS)-0833, 2021). A site's number counts its element's sites in the structure's order.", "Spin–orbit coupling is left out, which can move the gradients at and beside Au. In our tests it moved some heavy elements' by next to nothing, and Bi's in Bi₂Se₃ by over half."], "caution": "Some of these results are doubtful; see the notes after them.", "structure": {"cell": {"a": 14.807, "b": 6.574, "c": 9.35, "beta": 108.52}, "sites": [["Ba", "2a", 0, 0, 0], ["Ba", "4i", 0.3261, 0, 0.1719], ["Ba", "4i", 0.3292, 0, 0.6566], ["Sr", "2c", 0, 0, 0.5], ["Au", "2d", 0, 0.5, 0.5], ["Au", "4i", 0.1592, 0, 0.334], ["Au", "4i", 0.1634, 0, 0.8278]], "relaxed_in": "r²SCAN", "starting_structure": "a calculated one from the Alexandria database"}, "values": {"sites": {"Ba1": {"Vzz_1e21_V_per_m2": 7.63, "asymmetry": 0.01, "isotope": "137Ba", "quadrupole_coupling_size_MHz": 43.5, "highest_NQR_line_MHz": 21.8}, "Ba2": {"Vzz_1e21_V_per_m2": 3.4, "asymmetry": 0.03, "isotope": "137Ba", "quadrupole_coupling_size_MHz": 19.4, "highest_NQR_line_MHz": 9.71}, "Ba3": {"Vzz_1e21_V_per_m2": 3.48, "asymmetry": 0.07, "isotope": "137Ba", "quadrupole_coupling_size_MHz": 19.8, "highest_NQR_line_MHz": 9.93}, "Sr": {"Vzz_1e21_V_per_m2": -0.53, "asymmetry": 0.73, "isotope": "87Sr", "quadrupole_coupling_size_MHz": 3.88, "highest_NQR_line_MHz": 0.618}, "Au1": {"Vzz_1e21_V_per_m2": -6.71, "asymmetry": 0.2, "Vzz_axis": "along b (towards a neighbouring Sr)", "isotope": "197Au", "quadrupole_coupling_size_MHz": 88.8, "highest_NQR_line_MHz": 44.7}, "Au2": {"Vzz_1e21_V_per_m2": -4.02, "asymmetry": 0.3, "Vzz_axis": "along its bonds to Ba and Sr", "isotope": "197Au", "quadrupole_coupling_size_MHz": 53.1, "highest_NQR_line_MHz": 26.9}, "Au3": {"Vzz_1e21_V_per_m2": -4.57, "asymmetry": 0.23, "Vzz_axis": "along its bonds to Ba and Sr", "isotope": "197Au", "quadrupole_coupling_size_MHz": 60.4, "highest_NQR_line_MHz": 30.5}}}, "ground_state": {"method": "r²SCAN", "program": "dft", "energy_above_hull_meV_per_atom": 35, "magnetic_order": "none"}, "notes_on_the_results": {"notes": ["At Au1, a coarser mesh of k-points changes the gradient by 5%.", "At Au3, a coarser mesh of k-points changes the gradient by 11%.", "By Löwdin's projections in the DFT code, Au1's d orbitals hold 9.74 electrons, and dxy + dx²−y² − (dxz + dyz)/2 − dz² is −0.01, with z along the axis of Vzz; Au2's d orbitals hold 9.71 electrons, and dxy + dx²−y² − (dxz + dyz)/2 − dz² is −0.01, with z along the axis of Vzz; Au3's d orbitals hold 9.73 electrons, and dxy + dx²−y² − (dxz + dyz)/2 − dz² is −0.01, with z along the axis of Vzz. These counts move charge from anions to cations, so they compare only between sites with like neighbours, and to about 0.03 electron. A positive imbalance makes Vzz more positive, but uneven p orbitals, which aren't counted, often outweigh it.", "The gradient at Au1, Au2 and Au3 is less sure than the known error says. Those of linear gold(I) were 11 to 38% too small, and those of square-planar gold(III) up to 1.9 mm/s off, most of all where the measured one is near zero.", "At Ba1, Ba2, Ba3 and Sr, a coarser mesh of k-points may change the gradient by up to a quarter, or by 0.04 × 10²¹ V/m² where it is small."]}, "run_times": {"this_property": ["r²SCAN single point with electric field gradients (11 atoms, 480 k-points): 35 s on 16 vCPUs (Intel Xeon).", "r²SCAN single point with electric field gradients on a coarser k-mesh as a check (11 atoms, 240 k-points): 3.0 min on 4 vCPUs (Intel Xeon).", "r²SCAN single point (11 atoms, 240 k-points): 25 s on 16 vCPUs (AMD EPYC).", "Together these used 28 vCPU-minutes."]}}